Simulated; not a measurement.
{"formula": "V8Cr2Co", "space_group": "C2/m", "property": "orbital make-up of the electronic states", "method": {"name": "r²SCAN, with Löwdin's projections of the states", "program": "our DFT code", "known_error": "In our tests on 61 crystals, our DFT code and VASP agreed within 0.05 eV on a centre and 1 point on a share nine times in ten, but another choice of orbitals often changes a share by 10 to 60% of itself, and typically moves a centre by 0.1 eV, or by 0.3 for an early metal's d and 0.7 for a metal's p."}, "notes": ["Our DFT code projects the states on free atoms' orbitals, made orthogonal by Löwdin's method, and our own script averages over energy, so counts and shares are approximate.", "A shell's centre is the mean energy of the middle 80% of its filled states, over all its element's atoms, and its marks are the means around their 10% and 90% points. Its count includes its share of the bonds, so a formally empty shell has one too.", "Energies are from the Fermi level, and states are counted down to −12 eV, or −17 for V 3d and Cr 3d. A shell may have gaps between its marks, so its centre is a mean and needn't be a level. Weight in a distant band can pull a mark far out, and the centre too.", "Densities of states are of both spins, and are converged to about 5%, except beside narrow peaks and in dips. Those at the Fermi level are averaged over about 0.1 eV, so beside a steep edge they take in its tail.", "The rest of the states lies in shells that aren't named, such as most elements' outer s, or in no orbital, as between the atoms. Most metals' empty p shells aren't projected on, so their neighbours' counts and shares take in part of that weight.", "The remaining notes are on the crystal's structure and ground state.", "r²SCAN puts the magnetic metals Cr, Fe and Co too low in energy beside many of their compounds, so one that has been made can seem unstable, most of all where that element is among its competing phases."], "structure": {"cell": {"a": 12.147, "b": 4.099, "c": 6.414, "beta": 120.81}, "sites": [["V", "4i", 0.0954, 0, 0.455], ["V", "4i", 0.181, 0, 0.9164], ["V", "4i", 0.362, 0, 0.8106], ["V", "4i", 0.4516, 0, 0.2733], ["Cr", "4i", 0.2734, 0, 0.363], ["Co", "2a", 0, 0, 0]], "relaxed_in": "r²SCAN", "starting_structure": "a calculated one from the Alexandria database"}, "values": {"filled_shells": {"V 3d": {"electrons_per_atom": 4.0, "centre_eV": -1.63, "lower_mark_eV": -3.3, "upper_mark_eV": -0.4}, "Cr 3d": {"electrons_per_atom": 5.3, "centre_eV": -1.64, "lower_mark_eV": -3.3, "upper_mark_eV": -0.5}, "Co 3d": {"electrons_per_atom": 7.8, "centre_eV": -2.4, "lower_mark_eV": -3.4, "upper_mark_eV": -1.1}}, "states_at_the_fermi_level_per_eV_per_atom": 0.83, "mean_states_per_eV_per_atom_in_ranges_from_the_fermi_level": {"−1.5 to 0 eV": 1.52, "−0.3 to 0 eV": 1.05, "0 to 0.3 eV": 0.64, "0 to 1.5 eV": 0.9}, "shares_at_the_fermi_level_percent": {"V 3d": 70, "Cr 3d": 12, "Co 3d": 4, "the rest": 14}, "states_at_the_fermi_level_per_eV_per_atom_of_its_element": {"V 3d": 0.8, "Cr 3d": 0.52, "Co 3d": 0.36}}, "ground_state": {"method": "r²SCAN", "program": "our DFT code", "energy_above_hull_meV_per_atom": 21, "magnetic_order": "none"}, "notes_on_the_results": {"notes": ["Within 1.5 eV of the Fermi level the density of states, per eV and atom and averaged over about 0.1 eV, is highest (1.74) at −1.40 eV. Within 1.5 eV of the Fermi level it is lowest (0.58) at +0.25 eV."]}, "run_times": {"this_property": ["Our DFT code, r²SCAN single point with density of states (11 atoms, 567 k-points, 3,468-point k-mesh for the density of states): 71 s on 16 vCPUs (Intel Xeon)."]}}